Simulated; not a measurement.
{"formula": "Zr2RhAl3", "space_group": "P6_3/mmc", "property": "relaxed structure and formation energy", "method": {"name": "r²SCAN", "program": "dft", "known_error": "On alloys and other crystals with few anions or none in our tests, it missed measured formation enthalpies by 0.05 eV per atom and volumes by 1.5% on average. Its competing phases and elements may have used any of our builds. Put on one zero, their energies agreed within 0.13 meV per atom in nine of ten, but about one magnetic run in fifty ended in another state."}, "notes": ["A learned potential took the relaxation's first steps, and DFT finished it. No distortion of lower symmetry was looked for, except any that an order of spins or orbitals brings, so the crystal may be unstable against one.", "The hull is built from a list of measured and predicted phases of these elements, in the same method. Most of those were relaxed by a learned potential and then loosely by DFT, which in a few left the potential's cell as it was.", "In our tests the cohesive energies of 22 transition metals missed by 0.4 eV per atom on average, and a compound carries its elements' errors in proportion.", "The states at the Fermi level are averaged over about 0.1 eV.", "The formation energy is relative to ω-Zr (lower in r²SCAN than its usual form), fcc Rh and fcc Al.", "Our list of phases has no other structure of this formula, so none was compared.", "r²SCAN can give a metal moments that are too large, or that the real one lacks, and can choose the wrong order."], "structure": {"cell": {"a": 5.326, "c": 8.359}, "sites": [["Zr", "4f", "1/3", "2/3", 0.0637], ["Rh", "2a", 0, 0, 0], ["Al", "6h", 0.833, 0.666, 0.25]], "relaxed_in": "r²SCAN", "before_relaxation": {"source": "a calculated one from the Alexandria database", "space_group": "P6_3/mmc", "cell": {"a": 5.351, "c": 8.335}, "sites": [["Zr", "4f", "1/3", "2/3", 0.0653], ["Rh", "2a", 0, 0, 0], ["Al", "6h", 0.8323, 0.6646, 0.25]]}}, "values": {"formation_energy_eV_per_atom": -0.794, "energy_above_hull_meV_per_atom": 0, "cohesive_energy_eV_per_atom": 5.39, "band_gap_eV": 0.0, "states_at_fermi_level_per_eV_per_atom": 0.6, "unenhanced_sommerfeld_coefficient_mJ_per_K2_per_mol_of_atoms": 1.41, "density_g_per_cm3": 5.92, "volume_Å3_per_atom": 17.11, "magnetic_order": "ferromagnetic", "kind_of_order_is_decided_in_this_method": true, "net_moment_μB_per_formula_unit": 2.13, "dimensions_of_bonding": 3, "is_polar": false, "nearest_neighbours_Å": {"Rh–Al": 2.6, "Zr–Al": 3.04}, "neighbours": {"Zr": "9 Al (3 at 3.04 and 6 at 3.08 Å), 4 Zr (1 at 3.11 and 3 at 3.25 Å) and 3 Rh at 3.12 Å", "Rh": "6 Al at 2.60 Å and 6 Zr at 3.12 Å [icosahedron]", "Al": "2 Rh at 2.60 Å, 4 Al (2 at 2.66 and 2 at 2.67 Å) and 6 Zr (2 at 3.04 and 4 at 3.08 Å) [icosahedron]"}, "lowest_mixture_of_other_formulas": [{"formula": "Zr6Rh7Al16", "space_group": "Fm-3m", "share_of_atoms": 0.62, "formation_energy_eV_per_atom": -0.901, "structure_is_from": "the Materials Project"}, {"formula": "Zr4Al3", "space_group": "P6/mmm", "share_of_atoms": 0.329, "formation_energy_eV_per_atom": -0.512, "structure_is_from": "the Materials Project"}, {"formula": "ZrRhAl", "space_group": "P-62m", "share_of_atoms": 0.051, "formation_energy_eV_per_atom": -0.918, "structure_is_by_analogy": true}], "energy_above_that_mixture_meV_per_atom": -20}, "notes_on_the_results": {"notes": ["The relaxed crystal is itself among the listed phases, one from Alexandria."]}, "run_times": {"relaxation_and_ground_state": ["The learned potential PET-MAD, first guess at the structure, which DFT may not use (12 atoms): 16 s on 4 vCPUs (AMD EPYC).", "r²SCAN single point, 5 runs (12 atoms): from 8 s (75 k-points, spin-polarised) to 17 s (245 k-points, spin-polarised, light settings) on 4 vCPUs (AMD EPYC), summing to 60 s.", "r²SCAN single point, 7 runs (spin-polarised): from 16 s (24 atoms, 120 k-points, light settings) to 44 s (24 atoms, 300 k-points) on 16 vCPUs (AMD EPYC), summing to 2.8 min.", "r²SCAN relaxation, 2 runs (spin-polarised): 15 s (12 atoms, 245 k-points, 5 steps) and 43 s (24 atoms, 90 k-points, 4 steps) on 16 vCPUs (AMD EPYC).", "r²SCAN single point, 2 runs (12 atoms, 245 k-points, spin-polarised, light settings): 47 s to 1.8 min each on 4 vCPUs (AMD EPYC).", "r²SCAN single point with band energies (12 atoms, 600 k-points, bands at 112 k-points, spin-polarised): 21 s on 16 vCPUs (AMD EPYC).", "Together these used 80 vCPU-minutes."]}}